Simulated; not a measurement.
{"formula": "YbPdF4", "space_group": "I4/mcm", "property": "magnetic ground state among collinear orders", "method": {"name": "r²SCAN", "program": "dft", "known_error": "On compounds of Ce, Yb and the actinides in our tests, it told rightly whether a magnet has a net moment or is an antiferromagnet in 29 of 41, and gave moments to 30 of 43 that have no magnetic order. Its competing phases and elements may have used any of our builds. Put on one zero, their energies agreed within 0.13 meV per atom in nine of ten, but about one magnetic run in fifty ended in another state."}, "notes": ["The moments are spins alone, and a site's is that within a sphere whose radius is about 0.4 of its atom's shortest bond.", "The values with spin–orbit coupling rest on a further run, with no atom moved and the spins started along c. All the others leave it out.", "r²SCAN binds trivalent Yb too weakly, by about 0.6 eV for each Yb atom beyond its usual error, and divalent YbCl₂ by 0.4, in our tests against measurement. It also puts Yb's filled 4f levels too high, which narrows the gap of a compound of divalent Yb or closes it.", "Beside the open 4f shell of trivalent Ce, Eu or Yb, the gap in r²SCAN usually opens at the 4f levels, and was 4 to 8 times too narrow in our tests on five oxides."], "caution": "Some of these results are doubtful; see the notes after them.", "structure": {"cell": {"a": 5.32, "c": 11.564}, "sites": [["Yb", "4a", 0, 0, 0.25], ["Pd", "4d", 0, 0.5, 0], ["F", "16l", 0.1891, 0.6891, 0.147]], "relaxed_in": "r²SCAN", "starting_structure": "a calculated one from the Open Quantum Materials Database"}, "values": {"magnetic_order": "antiferromagnetic", "kind_of_order_is_decided_in_this_method": false, "net_moment_μB_per_formula_unit": 0.0, "site_moments_μB": {"Yb": [0.78, -0.78], "Pd": [0.93, -0.93], "F": [0.04, -0.04]}, "with_spin_orbit": {"sizes_of_spin_moments_μB": {"Yb": 0.71, "Pd": 0.91}}, "without_it_on_the_same_k_points": {"sizes_of_spin_moments_μB": {"Yb": 0.78, "Pd": 0.93}}, "list_of_orders": [{"order": "the ground state's order (spins opposed in none of the Pd–Pd pairs at 3.76 Å, all at 5.78 Å, none of the Yb–Yb pairs at 3.76 Å and half of the Pd–Yb pairs at 3.93 Å)", "energy_meV_per_magnetic_atom": -2.8}, {"order": "spins opposed in half of the Pd–Pd pairs at 3.76 Å, none at 5.78 Å, half of the Yb–Yb pairs at 3.76 Å and half of the Pd–Yb pairs at 3.93 Å", "energy_meV_per_magnetic_atom": -2.7}, {"order": "spins opposed in all of the Pd–Pd pairs at 3.76 Å, none at 5.78 Å, all of the Yb–Yb pairs at 3.76 Å and half of the Pd–Yb pairs at 3.93 Å", "energy_meV_per_magnetic_atom": -2.3}, {"order": "Pd opposed to Yb (spins opposed in none of the Pd–Pd pairs at 3.76 Å, none at 5.78 Å, none of the Yb–Yb pairs at 3.76 Å and all of the Pd–Yb pairs at 3.93 Å)", "energy_meV_per_magnetic_atom": 0}]}, "ground_state": {"method": "r²SCAN", "program": "dft", "energy_above_hull_meV_per_atom": 132}, "notes_on_the_results": {"notes": ["By their coarse meshes of k-points, the list's energies can be several meV off.", "The magnetic order is undecided, since the lowest states are too close to rank with confidence. One of them has a net moment of 1.2 μB per formula unit, and the values are for another. Pd spins are parallel out to 5.32 Å, and opposed in all of the Pd–Pd pairs at 5.78 Å and in all at 6.90 Å. Yb spins are parallel out to 5.32 Å, and opposed in all of the Yb–Yb pairs at 5.78 Å and in all at 6.90 Å. The spins form (001) layers 2.9 Å apart, two up and two down.", "This is the lowest state found from 21 collinear starts. The list's distances and energies, per Yb or Pd atom, are from rougher runs with fewer k-points, on the structure relaxed from parallel spins. With the full k-points, and relaxed only where that promised a gain, this state lies 2.8 meV per Yb or Pd atom below the state that parallel spins led to. Relaxing this order promised next to no gain, so its structure is the one to which the parallel start relaxed. Some spins of a parallel start turned over by themselves, so there is no relaxed parallel state to compare with. The list leaves out further states, from −2.2 up.", "The ground state's band edges weren't searched for again with spin–orbit coupling, so its gap with that may be too wide."]}}